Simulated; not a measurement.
{"formula": "Ca2Ag3Ga", "space_group": "Cm", "property": "optical response and colour of a metal", "method": {"name": "r²SCAN", "program": "dft", "known_error": "In our tests on 21 metals, its reflectance near 633 nm missed the measured one by 4 percentage points in the median, but by 19 to 28 in copper, TiN and AuAl₂, and in an earlier test by 38 in VN."}, "notes": ["The spectrum is that of independent particles, without local fields or spin–orbit coupling. The free electrons' damping isn't calculated, but taken as 0.1 eV. The transitions between bands are smeared by 0.1 eV, and their lifetimes, which would smooth peaks and dips, are left out.", "A reflectance is a flat surface's at normal incidence, and the colour is that of its mirror reflection in daylight. They and ε are means over polarisations. The film is free-standing and has that mean ε, and the sunlight is AM1.5G. The sphere is far smaller than the wavelength, and a value for a range is a mean over photon energy.", "r²SCAN puts the filled d bands of Ag too high, so any transitions from them begin too low, in a true metal by some tenths of an eV.", "The lowest plasmon is taken as the first energy at which ε₁ rises through zero with an ε₂ under 2, or under 5 if that zero is sharp. The strongest peak of energy loss can lie far higher. Over 8 eV ε₁ often grazes zero, so the plasmon can be many eV wide, and another zero could have counted. Its energy hasn't been tested against measurement."], "values": {"unscreened_plasma_energy_of_free_electrons_eV": 3.79, "least_unscreened_plasma_energy_over_polarisations_eV": 2.89, "polarisation_of_plasmon_and_onset": "in the direction in which the crystal conducts best", "lowest_plasmon_eV": 10.42, "interband_onset_eV": null, "reflectance_percent": {"450 nm": 65, "550 nm": 69, "633 nm": 67, "650 nm": 67}, "permittivity_at_633_nm": {"ε1": -11, "ε2": 16}, "interband_ε2": {"0.5 eV": 85, "0.75 eV": 61, "1 eV": 37, "1.25 eV": 30, "1.5 eV": 21, "2 eV": 15, "3 eV": 5.3, "5 eV": 4.2}, "plasmonic_quality_−ε1/ε2_at_633_nm": 0.7, "colour_CIELAB": {"L*": 86, "a*": -3, "b*": 4, "C*": 4}, "sunlight_absorbed_by_an_opaque_piece_percent": 32, "daylight_through_a_10_nm_film_percent": 31, "width_of_hyperbolic_range_eV": 0.0, "absorption_of_a_small_sphere_in_water_um2_per_um3": {"400 to 700 nm": 27, "700 to 1350 nm": 5.3}, "mean_interband_ε2_from_800_to_2500_nm": 44}, "structure": {"cell": {"a": 10.603, "b": 4.71, "c": 7.338, "beta": 132.61}, "sites": [["Ca", "2a", 0, 0, 0], ["Ca", "2a", 0.0983, 0, 0.6], ["Ag", "2a", 0.3743, 0, 0.5635], ["Ag", "2a", 0.398, 0, 0.1906], ["Ag", "2a", 0.7094, 0, 0.0256], ["Ga", "2a", 0.7227, 0, 0.4129]], "relaxed_in": "r²SCAN", "starting_structure": "a calculated one from the Alexandria database"}, "ground_state": {"method": "r²SCAN", "program": "dft", "energy_above_hull_meV_per_atom": 23, "magnetic_order": "none"}, "notes_on_the_results": {"notes": ["The free electrons' plasma energy is 3.79 eV (4.3 along b, 4.0 at 7° from c and 2.9 nearly perpendicular to the bc plane). The plasmon is given for light polarised in the direction in which the crystal conducts best. With the transitions between bands, the lowest plasmon lies at 10.42 eV, where that polarisation's ε₁ rises through zero and ε₂, with the free electrons' part, is 0.93.", "Up to 8 eV, the mean ε₂ of the transitions between bands has a local peak of 4.2 at 5.1 eV. For light polarised in the direction in which the crystal conducts best, the ε₂ of the transitions between bands is already over 1 at 0.3 eV, the lowest energy that is looked at, so no onset is given. A clear window, in which it stays under 1 just above the plasmon, is looked for only where the plasmon lies under 5 eV.", "At 633 nm, by axis, ε is −14 + 14i along b, −13 + 16i at 22° from a and −6.9 + 19i at 21° from c. Depending on the polarisation, the reflectance runs from 61 to 72%, a contrast of 11 points.", "Between 0.5 and 5 eV, a small sphere of it in water absorbs with its most prominent peak at 3.64 eV, where its cross-section for each volume is 105 μm² per μm³ and ε is −3.0 + 3.0i for the polarisation that absorbs most. The sphere's plasmon needs ε₁ near −3.5 and a small ε₂.", "From 4.20 eV to 5.02 eV, ε₁ is negative for one polarisation and positive for another, and that is the widest of several such stretches. But to count as hyperbolic it has to be larger in size than ε₂ in both, and no such range is 0.05 eV wide. Within that stretch it comes nearest at 4.76 eV, where ε is −0.70 + 4.3i along b and 0.42 + 4.2i at 31° from c."]}, "run_times": {"this_property": ["r²SCAN single point with independent-particle optics (6 atoms, 486 k-points, 95 bands, k·p interpolation between the k-points): 2.6 min on 4 vCPUs (AMD EPYC)."]}}